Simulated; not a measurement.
{"formula": "RhPd3Sb2", "space_group": "Ibam", "property": "plasma frequency and Fermi velocity", "method": {"name": "r²SCAN", "program": "The DFT code and BoltzTraP2 26.3.1", "known_error": "In our tests on 28 metals, its plasma frequencies missed the measured ones by 13% in the median and were mostly too high, most of all in the magnets Fe and FeSn, at 1.7 and 2.6 times the measured."}, "notes": ["BoltzTraP2 interpolated the bands from 1129 irreducible k-points. The sums over the Fermi surface are at 300 K, without spin–orbit coupling. The plasma frequency is Drude's, unscreened. All electrons are taken to have one mean free path λ, which isn't calculated. Correlations that make electrons heavier are left out."], "structure": {"cell": {"a": 5.715, "b": 12.992, "c": 5.74}, "sites": [["Rh", "4a", 0, 0, 0.25], ["Pd", "4b", 0.5, 0, 0.25], ["Pd", "8j", 0.2421, 0.3342, 0], ["Sb", "8j", 0.237, 0.1331, 0]], "relaxed_in": "r²SCAN", "starting_structure": "a calculated one from the Alexandria database"}, "values": {"plasma_frequency_eV": 3.92, "rms_fermi_velocity_1e5_m_per_s": 5.06, "resistivity_times_mean_free_path_1e-16_ohm_m2": 18.7, "lowest_plasma_frequency_eV": 2.44, "highest_plasma_frequency_eV": 4.52, "resistivity_times_mean_free_path_along_best_axis_1e-16_ohm_m2": 15.0, "resistivity_times_mean_free_path_along_worst_axis_1e-16_ohm_m2": 35.1}, "ground_state": {"method": "r²SCAN", "program": "dft", "energy_above_hull_meV_per_atom": 38, "magnetic_order": "none"}, "notes_on_the_results": {"notes": ["The plasma frequency is 4.52 eV along c, 4.44 along a and 2.44 along b, with a root mean square of 3.92. On their own k-mesh, these sums have 0.41 states per eV and atom at the Fermi level.", "The resistivity times λ is 15.0 × 10⁻¹⁶ Ω m² along a, 15.3 along c and 35.1 along b, with a harmonic mean of 18.7."]}, "run_times": {"this_property": ["r²SCAN single point with band energies, 8 runs (12 atoms, 200 k-points): from 11 s (bands at 77 k-points) to 38 s (bands at 320 k-points) on 16 vCPUs, summing to 3.2 min.", "BoltzTraP2, band interpolation and Boltzmann transport, 4 runs (12 atoms, 6 bands): from 5 s (77 irreducible k-points) to 10 s (1,129 irreducible k-points) on 4 vCPUs (AMD EPYC), summing to 29 s.", "Together these used 54 vCPU-minutes."]}}